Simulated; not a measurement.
{"formula": "Y2Pd4Ga3Sn", "space_group": "P-4m2", "property": "electric field gradients and quadrupole couplings", "method": {"name": "r²SCAN", "program": "our DFT code", "known_error": "In our tests on 74 crystals, 83 quadrupole couplings of various elements lay typically 10% from the measured ones, and within 25% four times in five, though small ones can be far off."}, "notes": ["The gradients are for atoms at rest. Vzz is the tensor's principal value of largest size. A coupling is the size of eQVzz/h, for the isotope's tabulated quadrupole moment Q (Stone, IAEA, INDC(NDS)-0833, 2021). A site's number counts its element's sites in the structure's order.", "Spin–orbit coupling is left out, which can move the gradients at and beside Sn. In our tests it moved some heavy elements' by next to nothing, and Bi's in Bi₂Se₃ by over half."], "caution": "Some of these results are doubtful; see the notes after them.", "structure": {"cell": {"a": 4.141, "c": 11.063}, "sites": [["Y", "2g", 0, 0.5, 0.2469], ["Pd", "1a", 0, 0, 0], ["Pd", "1b", 0.5, 0.5, 0], ["Pd", "2g", 0, 0.5, 0.6514], ["Ga", "1c", 0.5, 0.5, 0.5], ["Ga", "2g", 0, 0.5, 0.8717], ["Sn", "1d", 0, 0, 0.5]], "relaxed_in": "r²SCAN", "starting_structure": "a calculated one from the Alexandria database"}, "values": {"sites": {"Y": {"Vzz_1e21_V_per_m2": 4.01, "asymmetry": 0.18}, "Pd1": {"Vzz_1e21_V_per_m2": 1.67, "asymmetry": 0.0, "isotope": "105Pd", "quadrupole_coupling_size_MHz": 26.7, "highest_NQR_line_MHz": 8.0}, "Pd2": {"Vzz_1e21_V_per_m2": 1.91, "asymmetry": 0.0, "isotope": "105Pd", "quadrupole_coupling_size_MHz": 30.4, "highest_NQR_line_MHz": 9.13}, "Pd3": {"Vzz_1e21_V_per_m2": -2.55, "asymmetry": 0.66, "isotope": "105Pd", "quadrupole_coupling_size_MHz": 40.8, "highest_NQR_line_MHz": 11.4}, "Ga1": {"Vzz_1e21_V_per_m2": -4.38, "asymmetry": 0.0, "Vzz_axis": "along c", "isotope": "69Ga", "quadrupole_coupling_size_MHz": 18.1, "highest_NQR_line_MHz": 9.05}, "Ga2": {"Vzz_1e21_V_per_m2": -4.54, "asymmetry": 0.06, "Vzz_axis": "along c (towards a neighbouring Pd)", "isotope": "69Ga", "quadrupole_coupling_size_MHz": 18.8, "highest_NQR_line_MHz": 9.39}, "Sn": {"Vzz_1e21_V_per_m2": -9.74, "asymmetry": 0.0}}}, "ground_state": {"method": "r²SCAN", "program": "our DFT code", "energy_above_hull_meV_per_atom": 47, "magnetic_order": "none"}, "notes_on_the_results": {"notes": ["By Löwdin's projections, Ga1's p orbital along the axis of Vzz holds 0.93 electrons, and the two across it 0.73 each on average; Ga2's p orbital along the axis of Vzz holds 0.85 electrons, and the two across it 0.80 each on average. These counts move charge from anions to cations, so they compare only between sites with like neighbours, and to about 0.03 electron. In our tests such counts followed large changes of a gradient, but not always those of about 10%.", "The gradient at Pd1, Pd2 and Pd3 is what is left of large parts that cancel. In our repeats of gradients over 0.3 × 10²¹ V/m² that passed our other checks, our DFT code's and VASP's sizes differed by over a quarter at 3 of 36 sites of Pd and 12 of 55 of Pt.", "At Y, Pd1, Pd2, Pd3 and Sn, a coarser mesh of k-points may change the gradient by up to a quarter, or by 0.04 × 10²¹ V/m² where it is small."]}, "run_times": {"this_property": ["Our DFT code, r²SCAN single point with electric field gradients (10 atoms, 1,960 k-points): 28 s on 16 vCPUs (AMD EPYC).", "Our DFT code, r²SCAN single point with electric field gradients (10 atoms, 968 k-points): 50 s on 4 vCPUs (AMD EPYC).", "Our DFT code, r²SCAN single point (10 atoms, 432 k-points): 38 s on 4 vCPUs (AMD EPYC).", "Together these used 13 vCPU-minutes."]}}